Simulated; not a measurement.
{"formula": "Ca2PdAl", "space_group": "R3m", "property": "optical response and colour of a metal", "method": {"name": "r²SCAN+rVV10", "program": "dft", "known_error": "In our tests on 21 metals, its reflectance near 633 nm missed the measured one by 4 percentage points in the median, but by 19 to 28 in copper, TiN and AuAl₂, and in an earlier test by 38 in VN."}, "notes": ["The spectrum is that of independent particles, without local fields or spin–orbit coupling. The free electrons' damping isn't calculated, but taken as 0.1 eV. The transitions between bands are smeared by 0.1 eV, and their lifetimes, which would smooth peaks and dips, are left out.", "A reflectance is a flat surface's at normal incidence, and the colour is that of its mirror reflection in daylight. They and ε are means over polarisations. The film is free-standing and has that mean ε, and the sunlight is AM1.5G. The sphere is far smaller than the wavelength, and a value for a range is a mean over photon energy.", "Local fields would change ε most for light polarised perpendicular to its layers.", "The lowest plasmon is taken as the first energy at which ε₁ rises through zero with an ε₂ under 2, or under 5 if that zero is sharp. The strongest peak of energy loss can lie far higher. Over 8 eV ε₁ often grazes zero, so the plasmon can be many eV wide, and another zero could have counted. Its energy hasn't been tested against measurement."], "structure": {"cell": {"a": 4.282, "c": 22.126}, "sites": [["Ca", "3a", 0, 0, 0], ["Ca", "3a", 0, 0, 0.1797], ["Pd", "3a", 0, 0, 0.4222], ["Al", "3a", 0, 0, 0.7569]], "relaxed_in": "r²SCAN+rVV10", "starting_structure": "a calculated one from the Alexandria database"}, "values": {"unscreened_plasma_energy_of_free_electrons_eV": 4.82, "least_unscreened_plasma_energy_over_polarisations_eV": 4.44, "polarisation_of_plasmon_and_onset": "across c", "lowest_plasmon_eV": 8.76, "interband_onset_eV": null, "reflectance_percent": {"450 nm": 62, "550 nm": 62, "633 nm": 71, "650 nm": 72}, "permittivity_at_633_nm": {"ε1": -8.9, "ε2": 4.4}, "interband_ε2": {"0.5 eV": 68, "0.75 eV": 16, "1 eV": 11, "1.25 eV": 14, "1.5 eV": 8.2, "2 eV": 3.9, "3 eV": 2.3, "5 eV": 3.8}, "plasmonic_quality_−ε1/ε2_at_633_nm": 2.0, "colour_CIELAB": {"L*": 84, "a*": 5, "b*": 3, "C*": 6}, "sunlight_absorbed_by_an_opaque_piece_percent": 27, "daylight_through_a_10_nm_film_percent": 61, "width_of_hyperbolic_range_eV": 0.0, "absorption_of_a_small_sphere_in_water_um2_per_um3": {"400 to 700 nm": 61, "700 to 1350 nm": 7.3}, "mean_interband_ε2_from_800_to_2500_nm": 18}, "ground_state": {"method": "r²SCAN+rVV10", "program": "dft", "energy_above_hull_meV_per_atom": 90, "magnetic_order": "none"}, "notes_on_the_results": {"notes": ["The free electrons' plasma energy is 4.82 eV (5.0 across c and 4.4 along c). The plasmon is given for light polarised across c, where the crystal conducts best. That polarisation's ε₁ first rises through zero at 3.59 eV, but with an ε₂ of 3.0 that is too damped to count as a plasmon. With such a loss a zero counts only if its width is under a fifth of its energy, and this one's width is more than that energy. The lowest zero that is sharp, or has little loss, is the plasmon at 8.76 eV.", "Up to 8 eV, the mean ε₂ of the transitions between bands has a local peak of 3.8 at 5.0 eV. For light polarised across c, the ε₂ of the transitions between bands is already over 1 at 0.3 eV, the lowest energy that is looked at, so no onset is given. A clear window, in which it stays under 1 just above the plasmon, is looked for only where the plasmon lies under 5 eV.", "At 633 nm, by axis, ε is −12 + 4.7i across c and −2.6 + 3.8i along c. Depending on the polarisation, it reflects 82% across c and 47% along c, a contrast of 35 points.", "Between 0.5 and 5 eV, a small sphere of it in water absorbs with its most prominent peak at 2.96 eV, where its cross-section for each volume is 155 μm² per μm³ and ε is −3.2 + 1.5i for the polarisation that absorbs most. The sphere's plasmon needs ε₁ near −3.5 and a small ε₂.", "From 5.96 eV to 7.07 eV, ε₁ is negative for one polarisation and positive for another, and that is the widest of several such stretches. But to count as hyperbolic it has to be larger in size than ε₂ in both, and no such range is 0.05 eV wide. Within that stretch it comes nearest at 6.88 eV, where ε is −0.45 + 1.9i across c and 0.36 + 2.6i along c."]}, "run_times": {"this_property": ["r²SCAN+rVV10 single point with independent-particle optics (4 atoms, 500 k-points, 69 bands, k·p interpolation between the k-points): 90 s on 4 vCPUs (Intel Xeon)."]}}